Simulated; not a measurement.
{"formula": "Cs2PaTe3O12", "space_group": "R-3m", "property": "plasma frequency and Fermi velocity", "method": {"name": "r²SCAN", "program": "The DFT code and BoltzTraP2 26.3.1", "known_error": "In our tests on 28 metals, its plasma frequencies missed the measured ones by 13% in the median and were mostly too high, most of all in the magnets Fe and FeSn, at 1.7 and 2.6 times the measured."}, "notes": ["BoltzTraP2 interpolated the bands from 198 irreducible k-points. The sums over the Fermi surface are at 300 K, without spin–orbit coupling. The plasma frequency is Drude's, unscreened. All electrons are taken to have one mean free path λ, which isn't calculated. Correlations that make electrons heavier are left out.", "In reality an actinide's 5f bands are much changed by spin–orbit coupling and by correlation, which are left out, so these figures are only a rough guide wherever those bands reach the Fermi level.", "The remaining notes are on the crystal's structure and ground state.", "Few compounds of Pa have been made, so a missing competing phase is likelier than usual."], "caution": "The crystal's structure or ground state is in some doubt; see the notes after the results.", "values": {"plasma_frequency_eV": 1.99, "rms_fermi_velocity_1e5_m_per_s": 5.45, "resistivity_times_mean_free_path_1e-16_ohm_m2": 67.3, "lowest_plasma_frequency_eV": 0.37, "highest_plasma_frequency_eV": 2.42, "resistivity_times_mean_free_path_along_best_axis_1e-16_ohm_m2": 45.4, "resistivity_times_mean_free_path_along_worst_axis_1e-16_ohm_m2": null}, "structure": {"cell": {"a": 7.38, "c": 19.116}, "sites": [["Cs", "6c", 0, 0, 0.3817], ["Pa", "3a", 0, 0, 0], ["Te", "9d", 0.5, 0, 0.5], ["O", "18h", 0.1295, 0.8705, 0.1833], ["O", "18h", 0.1366, 0.8634, 0.9328]], "relaxed_in": "r²SCAN", "starting_structure": "a calculated one from the Alexandria database"}, "ground_state": {"method": "r²SCAN", "program": "dft", "energy_above_hull_meV_per_atom": 13, "magnetic_order": "none"}, "notes_on_the_results": {"notes": ["The plasma frequency is 2.42 eV in the ab plane and 0.37 along c, with a root mean square of 1.99. On their own k-mesh, these sums have 0.085 states per eV and atom at the Fermi level.", "The resistivity times λ is 45.4 × 10⁻¹⁶ Ω m² in the ab plane and 1900 along c, with a harmonic mean of 67.3. A product of over 999 isn't given as a value, since it is only rough, and the k-mesh's noise can make it far too low.", "The remaining notes are on the crystal's structure and ground state.", "The ground state's Fermi level lies about 0.7 eV above a gap of about 1.8 eV, with 1 electron between them for every 18 atoms.", "By the formula's charges, its Te has a partly filled s shell, so in the real crystal those ions may split into two valences and open a gap. In our tests BaBiO₃, SrBiO₃ and BiO₂ were metals with one Bi site, but had gaps in lower forms with two."]}, "run_times": {"this_property": ["r²SCAN single point with band energies, 5 runs (18 atoms, 162 k-points): from 7 s (bands at 85 k-points) to 42 s (bands at 320 k-points) on 16 vCPUs, summing to 1.9 min.", "BoltzTraP2, band interpolation and Boltzmann transport, 3 runs (18 atoms, 1 band): from 2 s (40 irreducible k-points) to 2 s (198 irreducible k-points) on 4 vCPUs (AMD EPYC), summing to 6 s.", "Together these used 30 vCPU-minutes."]}}